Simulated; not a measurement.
{"formula": "Ta2MoO6", "space_group": "P-31m", "property": "a calculation that gave no result", "of": {"calculation": "the phonons' Boltzmann equation", "settings": {"functional": "r2SCAN+U", "temperature": 300, "grain": 100}}, "method": {"name": "the phonons' Boltzmann equation, for the crystal as relaxed in r²SCAN+U (U = 2.7 eV on Mo)", "program": "dft"}, "notes": ["Those differ slightly, which adds to the error of any difference between the runs, and can by itself fail a check.", "The remaining notes are on the crystal's structure and ground state.", "The gap in r²SCAN+U may be too narrow, but a U on Mo or W can also open a gap in a crystal that is really a metal.", "r²SCAN+U can choose the wrong magnetic order, or give one to a crystal that really has none."], "caution": "Some of these results are doubtful; see the notes after them.", "structure": {"cell": {"a": 5.174, "c": 4.626}, "sites": [["Ta", "2c", "1/3", "2/3", 0], ["Mo", "1b", 0, 0, 0.5], ["O", "6k", 0.3443, 0, 0.2362]], "relaxed_in": "r²SCAN+U (U = 2.7 eV on Mo)", "starting_structure": "a calculated one from the Alexandria database"}, "ground_state": {"method": "r²SCAN+U", "program": "dft", "energy_above_hull_meV_per_atom": 143, "magnetic_order": "antiferromagnetic"}, "notes_on_the_results": {"notes": ["The conductivity isn't settled, since the fitted force constants miss the cubic forces by 36.0%, where the limit is 25%. That is a failure of the fit, which in a magnet or a metal can come of the electrons changing their state as the atoms move.", "The remaining notes are on the crystal's structure and ground state.", "Another structure of this formula, one built by analogy with a form of CrTa₂O₆, in space group P4_2/mnm, lies 64 meV per atom below the crystal.", "The lowest calculated mixture of competing phases rests on the fitted energy of Mo, with which that metal's compounds are usually off by 0.1 eV for each of its atoms, and seldom by over 0.3. Alloys and other metal-rich compounds of Mo are left out in r²SCAN+U, and one of them might lower the mixture.", "In its magnetic order, a distortion strains the crystal by up to 1.6% and shifts atoms by up to 0.08 Å, which is averaged out in the structure that is given."]}, "run_times": {"this_calculation": ["Drawing of randomly displaced supercells: 2 s on 4 vCPUs (AMD EPYC).", "r²SCAN+U single point, 55 runs (spin-polarised): from 74 s (54 atoms, 36 k-points) to 30 min (90 atoms, 24 k-points) on 16 vCPUs, summing to 4.4 h.", "r²SCAN+U single point (72 atoms, 24 k-points, spin-polarised): 7.1 min on 16 vCPUs (AMD EPYC).", "phono3py, harmonic phonons, after a fit of force constants to given forces (9 atoms, 1,331 q-points): 18 s on 16 vCPUs (AMD EPYC).", "Together these used 73 vCPU-hours."]}}